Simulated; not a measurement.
{"formula": "TiNb2Rh9", "space_group": "P4/mmm", "property": "relaxed structure and formation energy", "method": {"name": "r²SCAN", "program": "dft", "known_error": "On alloys and other crystals with few anions or none in our tests, it missed measured formation enthalpies by 0.05 eV per atom and volumes by 1.5% on average. Its competing phases and elements may have used any of our builds. Put on one zero, their energies agreed within 0.13 meV per atom in nine of ten, but about one magnetic run in fifty ended in another state."}, "notes": ["A learned potential took the relaxation's first steps, and DFT finished it. No distortion of lower symmetry was looked for, except any that an order of spins or orbitals brings, so the crystal may be unstable against one.", "The hull is built from a list of measured and predicted phases of these elements, in the same method. Most of those were relaxed by a learned potential and then loosely by DFT, which in a few left the potential's cell as it was.", "In our tests the cohesive energies of 22 transition metals missed by 0.4 eV per atom on average, and a compound carries its elements' errors in proportion.", "The states at the Fermi level are averaged over about 0.1 eV.", "A label such as Rh1 counts that element's sites, in the structure's order.", "The formation energy is relative to ω-Ti (lower in r²SCAN than its usual form), bcc Nb and fcc Rh.", "Our list of phases has no other structure of this formula, so none was compared."], "structure": {"cell": {"a": 3.852, "c": 11.549}, "sites": [["Ti", "1a", 0, 0, 0], ["Nb", "2g", 0, 0, 0.3305], ["Rh", "1c", 0.5, 0.5, 0], ["Rh", "2e", 0, 0.5, 0.5], ["Rh", "2h", 0.5, 0.5, 0.3329], ["Rh", "4i", 0, 0.5, 0.1651]], "relaxed_in": "r²SCAN", "before_relaxation": {"source": "a calculated one from the Alexandria database", "space_group": "P4/mmm", "cell": {"a": 3.889, "c": 11.658}, "sites": [["Ti", "1a", 0, 0, 0], ["Nb", "2g", 0, 0, 0.3305], ["Rh", "1c", 0.5, 0.5, 0], ["Rh", "2e", 0, 0.5, 0.5], ["Rh", "2h", 0.5, 0.5, 0.3327], ["Rh", "4i", 0, 0.5, 0.1648]]}}, "values": {"formation_energy_eV_per_atom": -0.611, "energy_above_hull_meV_per_atom": 0, "cohesive_energy_eV_per_atom": 6.15, "band_gap_eV": 0.0, "states_at_fermi_level_per_eV_per_atom": 0.53, "unenhanced_sommerfeld_coefficient_mJ_per_K2_per_mol_of_atoms": 1.26, "density_g_per_cm3": 11.24, "volume_Å3_per_atom": 14.28, "magnetic_order": "none", "dimensions_of_bonding": 3, "is_polar": false, "nearest_neighbours_Å": {"Nb–Rh": 2.71, "Rh–Rh": 2.71, "Ti–Rh": 2.71}, "neighbours": {"Ti": "12 Rh (8 at 2.71 and 4 at 2.72 Å) [cuboctahedron]", "Nb": "12 Rh (4 at 2.71, 4 at 2.72 and 4 at 2.75 Å) [cuboctahedron]", "Rh1": "8 Rh at 2.71 Å and 4 Ti at 2.72 Å [cuboctahedron]", "Rh2": "8 Rh (4 at 2.72 and 4 at 2.73 Å) and 4 Nb at 2.75 Å [cuboctahedron]", "Rh3": "4 Nb at 2.72 Å and 8 Rh at 2.73 Å [cuboctahedron]", "Rh4": "2 Ti at 2.71 Å, 8 Rh (2 at 2.71, 4 at 2.72 and 2 at 2.73 Å) and 2 Nb at 2.71 Å [cuboctahedron]"}, "shortest_distances_of_other_pairs_Å": {"Ti–Nb": 3.82, "Ti–Ti": 3.85, "Nb–Nb": 3.85}, "lowest_mixture_of_other_formulas": [{"formula": "NbRh3", "space_group": "P6_3/mmc", "share_of_atoms": 0.667, "formation_energy_eV_per_atom": -0.582, "structure_is_from": "the Materials Project"}, {"formula": "TiRh3", "space_group": "Pm-3m", "share_of_atoms": 0.333, "formation_energy_eV_per_atom": -0.671, "structure_is_from": "the Materials Project"}], "energy_above_that_mixture_meV_per_atom": 0}, "notes_on_the_results": {"notes": ["No lower state came from starting with parallel spins."]}, "run_times": {"relaxation_and_ground_state": ["The learned potential PET-MAD, first guess at the structure, which DFT may not use (12 atoms): 19 s on 4 vCPUs (Intel Xeon).", "r²SCAN single point, 5 runs (12 atoms): from 14 s (243 k-points, light settings) to 20 s (486 k-points) on 4 vCPUs (AMD EPYC), summing to 82 s.", "r²SCAN relaxation, 2 runs (12 atoms): 11 s (486 k-points, 4 steps) and 13 s (256 k-points, 5 steps) on 16 vCPUs (AMD EPYC).", "r²SCAN single point with band energies (12 atoms, 256 k-points, bands at 126 k-points): 9 s on 16 vCPUs (AMD EPYC).", "Together these used 16 vCPU-minutes."]}}